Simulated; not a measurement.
{"fragment": "Al(N(CH3)2)Cl", "formula": "AlC2H6NCl", "face": "η₂-CuAl(001)", "about": "Part of a network of reactions for the thermal atomic layer deposition of CuAl on itself. The slab was cut from the crystal at rev-vdW-DF2's lattice (a = 12.064, b = 4.085, c = 6.914 Å), and is 11.3 Å thick, with its lowest 70% of atoms held and Al and Cu outermost. That cell is monoclinic, with β = 124.9°. In rev-vdW-DF2 it had the lowest surface energy of 43 endings of 6 low-index faces that aren't polar, each in its smallest cell, at chemical potentials midway between those of the film's equilibria with its two neighbouring solids. In rev-vdW-DF2's tests of this slab with Cl, CO and an adatom, a finer k-mesh than the energies' moved an energy of adsorption by up to 0.02 eV (1.6%), a wider cell (where the site was the same) by 0.01 eV (1.1%), and more held layers by 0.05 eV (3.6%), where the percentages are of those energies' mean size. The film is taken to be this form of the crystal, though it may grow in another, or be amorphous.", "method": "Plane-wave PAW DFT. rev-vdW-DF2 made the structures and vibrations, from starts that learned potentials proposed, and r²SCAN+rVV10, optB88-vdW and RPBE are single points on those structures. optB88-vdW is close kin to rev-vdW-DF2, so their agreement shows little, and RPBE has no dispersion, so it binds large fragments too weakly. A star marks what is adsorbed. Each fragment is alone in its cell on a clean face, where a film that grows is crowded and rough. Energies are electronic, with no zero-point energy unless they say so. The slab is Al60Cu55, with its lowest 80 atoms held, in a cell of 1.23 nm² by 27.5 Å, with a dipole correction. Its k-mesh is 2×2 shifted for structures and 3×3 shifted for energies, which are extrapolated from a Gaussian smearing of 0.2 eV. Each energy had a search for lower electronic states. rev-vdW-DF2's also tested for a magnet, and the other methods have spin only where it found one. Free molecules and solids were relaxed in rev-vdW-DF2 too, in cells and meshes of their own, and each method has one cutoff for them and the slab. Atoms count as bonded within 1.22 times the sum of their covalent radii plus 0.1 Å, and hollows of different stacking aren't told apart. Wavenumbers are with the slab held still, so by the reduced mass the stretch of a bond to one of its atoms is too low, by up to about half where that atom is much the lighter.", "search": "The learned potential PET-MAD relaxed 112 starts, which were made by docking it at random sites. It then tried 96 changes to the lowest. Another learned potential relaxed 144 more starts. DFT relaxed 5 of the proposed structures.", "known_errors": ["Against 9 binding energies of H, O and small molecules on Ru, Rh and Ir, derived from measurements, the mean absolute error was 0.33 eV (29% of the mean size) in rev-vdW-DF2, 0.49 (43%) in r²SCAN+rVV10, 0.33 (29%) in optB88-vdW and 0.29 (25%) in RPBE. In rev-vdW-DF2, all of them were too strong. RPBE's error is mostly that of NH₃ and two alkanes, which it binds too weakly or not at all. In rev-vdW-DF2, 7 differences between them of over 0.2 eV (0.61 on average) were 25% off, and 100% had the right sign. So rev-vdW-DF2 missed our pass mark (0.2 eV and 25%, with differences under 50% off and 85% right in sign). Trends between faces are barely tested. No measured case had a halogen, a precursor or a large ligand, or was on Mo or a compound.", "In all 26 whole reactions that were checked against tabulated enthalpies (of metal halides, carbonyls and RuO₄), all four methods put the way from the gaseous precursor to the film too far uphill, by a mean 1.6 to 1.9 eV a molecule (47% to 57% of the mean size). Their spread doesn't show this error, and how it's shared among the steps is unknown.", "A random 75 early fragments were searched again, about three times as hard and from another seed. In rev-vdW-DF2 that found a state over 0.1 eV lower (3% of a mean formation energy) in 6 of them, by at most 0.8 eV. The larger ones among them had had about 50 to 65 starts on PET-MAD, where later ones have 112."], "formation_energy_eV": {"reaction": "Al(solid) + 2 CH4(g) + NH3(g) + HCl(g) → Al(N(CH3)2)Cl* + 3 H2(g)", "rev-vdW-DF2": -1.38, "r²SCAN+rVV10": -1.23, "optB88-vdW": -1.69, "RPBE": 0.04, "range": "1.73 eV, 159% of their mean size (0.46 eV without RPBE)", "signs": "differ, but only by RPBE's"}, "in_rev-vdW-DF2": {"bonded": "Al to 3 Al and 1 Cu; N to 1 Al", "bonds_to_the_slab_Å": {"Al1–Cu(s)": [2.56], "Al1–Al(s)": [2.67, 2.67, 3.11], "N6–Al(s)": [1.99]}, "own_bonds_Å": {"Al1–N6": 1.97, "C2–N6": 1.49, "N6–C7": 1.49, "Al1–Cl11": 2.16}, "bader_charge_e": -0.1, "bader_charges_e": {"Al1": 1.61, "C2": 0.27, "N6": -1.5, "C7": 0.27, "Cl11": -0.82}, "work_function_eV": {"clean": 4.09, "with_it": 4.38}, "d_band_centre_of_the_bonded_atoms_when_clean_eV": -3.45, "largest_move_of_a_slab_atom_Å": 0.41, "poses_and_their_eV_above_it_on_the_structures_mesh": [["Al to 3 Al and 1 Cu; N to 1 Al", 0.0], ["Al to 3 Al and 2 Cu; N to 1 Al; Cl to 1 Al", 0.12], ["Al to 3 Al and 1 Cu; N to 1 Al; Cl to 1 Al", 0.2], ["Al to 3 Al and 1 Cu; N to 1 Al", 0.23], ["Al to 2 Al and 1 Cu; N to 1 Al", 0.49]], "structure_Å": "Al1 0.00 0.00 1.76; C2 2.24 1.42 2.81; H3 2.87 0.70 2.28; H4 2.81 2.36 2.94; H5 2.00 1.02 3.81; N6 1.00 1.68 2.04; C7 0.18 2.65 2.82; H8 -0.06 2.23 3.81; H9 -0.76 2.86 2.28; H10 0.73 3.60 2.95; Cl11 -0.43 -0.73 3.74; Al(s) 1.37 2.31 0.19; Cu(s) -0.92 -1.56 -0.05; Al(s) -1.99 0.74 0.14; Al(s) 1.61 -1.39 0.14"}, "run_times": ["a search for a fragment's poses with the learned potential PET-MAD (126 atoms): 1,188 s on 16 vCPUs (Intel Xeon).", "relaxations with a learned potential, and not DFT (126 atoms): 28 s on one shared H100.", "rev-vdW-DF2 relaxation of a slab, 6 runs (115 to 126 atoms): 109 to 422 s each on 16 vCPUs (Intel Xeon).", "rev-vdW-DF2 single point on a slab, with a search for lower electronic states, 3 runs (115 to 126 atoms): 61 to 696 s each on 16 vCPUs (AMD EPYC, Intel Xeon).", "r²SCAN+rVV10 single point on a slab, with a search for lower electronic states, 2 runs (115 to 126 atoms): 171 to 269 s each on 16 vCPUs (AMD EPYC).", "optB88-vdW single point on a slab, with a search for lower electronic states, 2 runs (115 to 126 atoms): 91 to 266 s each on 16 vCPUs (Intel Xeon).", "RPBE single point on a slab, with a search for lower electronic states, 2 runs (115 to 126 atoms): 43 to 66 s each on 16 vCPUs (AMD EPYC, Intel Xeon).", "rev-vdW-DF2 force constants of an adsorbate by finite differences in the DFT code, 2 runs (126 atoms): 754 to 1,287 s each on 16 vCPUs (AMD EPYC, Intel Xeon)."]}